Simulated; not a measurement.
{"material": "amorphous P₀.₆Hf₀.₄O₁.₆₇N₀.₄₂ on GaN", "family": "amorphous insulators on GaN and silicon carbide", "design": {"channel": "GaN", "host": "P", "guest": "Hf", "share": 0.4, "nitrogen": 0.2}, "what": "one periodic stack of amorphous P₀.₆Hf₀.₄O₁.₆₇N₀.₄₂ and GaN(0001), with two interfaces", "formula": "Ga120Hf15H18N138O67P22", "method": "Quenched from the melt with the learned potential PET-MAD, and partly relaxed in r²SCAN with the channel's inner planes held. The barriers use this stack's line-up, HSE06 edges for the channel, and dielectric-dependent PBE0 edges for the vibrating glass. The channel is two mirrored halves, whose backs are capped with hydrogen and face each other across a gap.", "check_against_measurements": {"summary": "Barriers for holes were compared with 18 photoemission values from three groups, mostly of simple oxides on GaN. A change of insulator within one group's values was 0.63 eV off, against 1.03 eV for predicting no change, but among the metal oxides alone it was hardly better than predicting no change. Barriers for electrons failed the same check (1.6 eV off, no better than no change), and oxynitrides, the interface's own dipole and the other properties are unchecked.", "properties": {"barrier for holes": {"bar": "missed, with an error in a change of 0.63 eV, where 0.5 was allowed and predicting no change gives 1.03", "least_change_taken_as_resolved": "0.65 eV"}}, "failed": {"barrier for electrons": "an error in a change of 1.63 eV, against a bar of 0.50 and 1.60 for predicting no change"}}, "known_limit": "Against 12 measured cases on GaN and SiC, ten of this method's conduction edges were within about 0.8 eV, as often high as low. MgO's was about 3 eV too low, and that of an oxide of Al and Ti 1.5 eV too high. So a change in the barrier for electrons between insulators was no better than predicting none.", "caveats": ["By our own rule, a cell is partly crystallised if its cations' strongest Bragg peak is over half a perfect crystal's. Glassy ones have 0.15 to 0.4 of it, and some lie between.", "The hybrid's gaps of these glasses can miss those of real films by about 2 eV either way. Silica's is 9.9 eV against a measured 8.9 (Afanas'ev and Stesmans, 2000), and MgO's barriers on GaN are 2.3 eV for holes and 0.1 for electrons, against a measured 1.2 and 2.8 (Supardan and colleagues, 2019)."], "quench_ps": 13.8, "partly_crystallised": false, "strongest_bragg_peak_of_the_cations": 0.243, "barriers_ev": {"electrons": 2.88, "holes": 0.985}, "r2scan_gap_at_one_k_point_ev": 1.896, "largest_force_left_ev_angstrom": 0.108, "structure_from_learned_potential": {"lattice_angstrom": [[9.567, 5.524, 0.0], [-9.567, 5.524, 0.0], [0.0, 0.0, 46.572]], "sites_fractional": [["Ga", 0.0111, 0.5102, 0.6032], ["Ga", 0.1708, 0.8414, 0.6055], ["Ga", 0.9988, 0.0031, 0.603], ["Ga", 0.1686, 0.3346, 0.6028], ["Ga", 0.3319, 0.6651, 0.6028], ["Ga", 0.3354, 0.1695, 0.6025], ["Ga", 0.5005, 0.506, 0.5979], ["Ga", 0.6715, 0.8379, 0.6003], ["Ga", 0.5129, 0.0052, 0.6021], ["Ga", 0.6746, 0.3391, 0.6006], ["Ga", 0.8316, 0.6648, 0.6038], ["Ga", 0.8427, 0.1766, 0.6029], ["N", 0.1741, 0.6794, 0.5891], ["N", 0.3422, 0.0044, 0.5905], ["N", 0.1677, 0.1663, 0.5884], ["N", 0.3334, 0.5029, 0.5873], ["N", 0.5005, 0.8321, 0.5893], ["N", 0.5051, 0.3382, 0.5889], ["N", 0.6713, 0.67, 0.5873], ["N", 0.8349, 0.006, 0.5886], ["N", 0.6736, 0.1732, 0.5882], ["N", 0.8412, 0.5064, 0.5888], ["N", 0.999, 0.8325, 0.5902], ["N", 0.009, 0.3434, 0.5879], ["Ga", 0.1674, 0.6686, 0.5472], ["Ga", 0.334, 0.9997, 0.5475], ["Ga", 0.1664, 0.1667, 0.5469], ["Ga", 0.3318, 0.5001, 0.546], ["Ga", 0.4992, 0.8324, 0.5468], ["Ga", 0.5004, 0.3331, 0.5464], ["Ga", 0.6685, 0.6675, 0.5458], ["Ga", 0.8344, 0.0016, 0.5467], ["Ga", 0.668, 0.1674, 0.5464], ["Ga", 0.8354, 0.5017, 0.5468], ["Ga", 0.0, 0.8329, 0.5477], ["Ga", 0.0015, 0.335, 0.5468], ["N", 0.0, 0.5, 0.5329], ["N", 0.1667, 0.8333, 0.5329], ["N", 0.0, 0.0, 0.5329], ["N", 0.1667, 0.3333, 0.5329], ["N", 0.3333, 0.6667, 0.5329], ["N", 0.3333, 0.1667, 0.5329], ["N", 0.5, 0.5, 0.5329], ["N", 0.6667, 0.8333, 0.5329], ["N", 0.5, 0.0, 0.5329], ["N", 0.6667, 0.3333, 0.5329], ["N", 0.8333, 0.6667, 0.5329], ["N", 0.8333, 0.1667, 0.5329], ["Ga", 0.0, 0.5, 0.4909], ["Ga", 0.1667, 0.8333, 0.4909], ["Ga", 0.0, 0.0, 0.4909], ["Ga", 0.1667, 0.3333, 0.4909], ["Ga", 0.3333, 0.6667, 0.4909], ["Ga", 0.3333, 0.1667, 0.4909], ["Ga", 0.5, 0.5, 0.4909], ["Ga", 0.6667, 0.8333, 0.4909], ["Ga", 0.5, 0.0, 0.4909], ["Ga", 0.6667, 0.3333, 0.4909], ["Ga", 0.8333, 0.6667, 0.4909], ["Ga", 0.8333, 0.1667, 0.4909], ["N", 0.1667, 0.6667, 0.4772], ["N", 0.3333, 1.0, 0.4772], ["N", 0.1667, 0.1667, 0.4772], ["N", 0.3333, 0.5, 0.4772], ["N", 0.5, 0.8333, 0.4772], ["N", 0.5, 0.3333, 0.4772], ["N", 0.6667, 0.6667, 0.4772], ["N", 0.8333, 1.0, 0.4772], ["N", 0.6667, 0.1667, 0.4772], ["N", 0.8333, 0.5, 0.4772], ["N", 0.0, 0.8333, 0.4772], ["N", 1.0, 0.3333, 0.4772], ["Ga", 0.1667, 0.6667, 0.4352], ["Ga", 0.3333, 1.0, 0.4352], ["Ga", 0.1667, 0.1667, 0.4352], ["Ga", 0.3333, 0.5, 0.4352], ["Ga", 0.5, 0.8333, 0.4352], ["Ga", 0.5, 0.3333, 0.4352], ["Ga", 0.6667, 0.6667, 0.4352], ["Ga", 0.8333, 1.0, 0.4352], ["Ga", 0.6667, 0.1667, 0.4352], ["Ga", 0.8333, 0.5, 0.4352], ["Ga", 0.0, 0.8333, 0.4352], ["Ga", 1.0, 0.3333, 0.4352], ["N", 0.0, 0.5, 0.4214], ["N", 0.1667, 0.8333, 0.4214], ["N", 0.0, 0.0, 0.4214], ["N", 0.1667, 0.3333, 0.4214], ["N", 0.3333, 0.6667, 0.4214], ["N", 0.3333, 0.1667, 0.4214], ["N", 0.5, 0.5, 0.4214], ["N", 0.6667, 0.8333, 0.4214], ["N", 0.5, 0.0, 0.4214], ["N", 0.6667, 0.3333, 0.4214], ["N", 0.8333, 0.6667, 0.4214], ["N", 0.8333, 0.1667, 0.4214], ["Ga", 0.0, 0.5, 0.3794], ["Ga", 0.1667, 0.8333, 0.3794], ["Ga", 0.0, 0.0, 0.3794], ["Ga", 0.1667, 0.3333, 0.3794], ["Ga", 0.3333, 0.6667, 0.3794], ["Ga", 0.3333, 0.1667, 0.3794], ["Ga", 0.5, 0.5, 0.3794], ["Ga", 0.6667, 0.8333, 0.3794], ["Ga", 0.5, 0.0, 0.3794], ["Ga", 0.6667, 0.3333, 0.3794], ["Ga", 0.8333, 0.6667, 0.3794], ["Ga", 0.8333, 0.1667, 0.3794], ["N", 0.1667, 0.6667, 0.3656], ["N", 0.3333, 1.0, 0.3656], ["N", 0.1667, 0.1667, 0.3656], ["N", 0.3333, 0.5, 0.3656], ["N", 0.5, 0.8333, 0.3656], ["N", 0.5, 0.3333, 0.3656], ["N", 0.6667, 0.6667, 0.3656], ["N", 0.8333, 1.0, 0.3656], ["N", 0.6667, 0.1667, 0.3656], ["N", 0.8333, 0.5, 0.3656], ["N", 0.0, 0.8333, 0.3656], ["N", 1.0, 0.3333, 0.3656], ["H", 0.3333, 1.0, 0.3437], ["H", 0.1667, 0.1667, 0.3437], ["H", 0.3333, 0.5, 0.3437], ["H", 0.5, 0.8333, 0.3437], ["H", 0.6667, 0.6667, 0.3437], ["H", 0.6667, 0.1667, 0.3437], ["H", 0.8333, 0.5, 0.3437], ["H", 0.0, 0.8333, 0.3437], ["H", 1.0, 0.3333, 0.3437], ["Ga", 0.9956, 0.4971, 0.0023], ["Ga", 0.1604, 0.8276, 0.0015], ["Ga", 0.0013, 0.9987, 0.9991], ["Ga", 0.1644, 0.3302, 0.999], ["Ga", 0.3259, 0.6649, 0.0004], ["Ga", 0.3288, 0.1649, 0.9986], ["Ga", 0.4996, 0.501, 0.9973], ["Ga", 0.6614, 0.8362, 0.0015], ["Ga", 0.4922, 0.998, 0.0031], ["Ga", 0.6582, 0.3281, 0.0009], ["Ga", 0.8259, 0.6615, 0.0004], ["Ga", 0.8295, 0.1661, 0.0029], ["N", 0.1615, 0.664, 0.0155], ["N", 0.3243, 0.9964, 0.0141], ["N", 0.1643, 0.1642, 0.0137], ["N", 0.331, 0.4993, 0.0119], ["N", 0.4915, 0.8297, 0.0148], ["N", 0.4937, 0.333, 0.0136], ["N", 0.6628, 0.6691, 0.0134], ["N", 0.8349, 0.9992, 0.0135], ["N", 0.662, 0.1655, 0.0159], ["N", 0.8262, 0.4942, 0.0137], ["N", 0.9945, 0.8296, 0.0135], ["N", 0.999, 0.3314, 0.0138], ["Ga", 0.1668, 0.6668, 0.0567], ["Ga", 0.3319, 0.0001, 0.0561], ["Ga", 0.1668, 0.1662, 0.0554], ["Ga", 0.3337, 0.4998, 0.0548], ["Ga", 0.4986, 0.8324, 0.0564], ["Ga", 0.4987, 0.3335, 0.0553], ["Ga", 0.6657, 0.6665, 0.0555], ["Ga", 0.8343, 0.9995, 0.0558], ["Ga", 0.6663, 0.1672, 0.0569], ["Ga", 0.8321, 0.4991, 0.0559], ["Ga", 0.9993, 0.8331, 0.0557], ["Ga", 0.0009, 0.3332, 0.056], ["N", 0.0, 0.5, 0.0695], ["N", 0.1667, 0.8333, 0.0695], ["N", 0.0, 0.0, 0.0695], ["N", 0.1667, 0.3333, 0.0695], ["N", 0.3333, 0.6667, 0.0695], ["N", 0.3333, 0.1667, 0.0695], ["N", 0.5, 0.5, 0.0695], ["N", 0.6667, 0.8333, 0.0695], ["N", 0.5, 0.0, 0.0695], ["N", 0.6667, 0.3333, 0.0695], ["N", 0.8333, 0.6667, 0.0695], ["N", 0.8333, 0.1667, 0.0695], ["Ga", 0.0, 0.5, 0.1115], ["Ga", 0.1667, 0.8333, 0.1115], ["Ga", 0.0, 0.0, 0.1115], ["Ga", 0.1667, 0.3333, 0.1115], ["Ga", 0.3333, 0.6667, 0.1115], ["Ga", 0.3333, 0.1667, 0.1115], ["Ga", 0.5, 0.5, 0.1115], ["Ga", 0.6667, 0.8333, 0.1115], ["Ga", 0.5, 0.0, 0.1115], ["Ga", 0.6667, 0.3333, 0.1115], ["Ga", 0.8333, 0.6667, 0.1115], ["Ga", 0.8333, 0.1667, 0.1115], ["N", 0.1667, 0.6667, 0.1253], ["N", 0.3333, 1.0, 0.1253], ["N", 0.1667, 0.1667, 0.1253], ["N", 0.3333, 0.5, 0.1253], ["N", 0.5, 0.8333, 0.1253], ["N", 0.5, 0.3333, 0.1253], ["N", 0.6667, 0.6667, 0.1253], ["N", 0.8333, 1.0, 0.1253], ["N", 0.6667, 0.1667, 0.1253], ["N", 0.8333, 0.5, 0.1253], ["N", 0.0, 0.8333, 0.1253], ["N", 1.0, 0.3333, 0.1253], ["Ga", 0.1667, 0.6667, 0.1673], ["Ga", 0.3333, 1.0, 0.1673], ["Ga", 0.1667, 0.1667, 0.1673], ["Ga", 0.3333, 0.5, 0.1673], ["Ga", 0.5, 0.8333, 0.1673], ["Ga", 0.5, 0.3333, 0.1673], ["Ga", 0.6667, 0.6667, 0.1673], ["Ga", 0.8333, 1.0, 0.1673], ["Ga", 0.6667, 0.1667, 0.1673], ["Ga", 0.8333, 0.5, 0.1673], ["Ga", 0.0, 0.8333, 0.1673], ["Ga", 1.0, 0.3333, 0.1673], ["N", 0.0, 0.5, 0.181], ["N", 0.1667, 0.8333, 0.181], ["N", 0.0, 0.0, 0.181], ["N", 0.1667, 0.3333, 0.181], ["N", 0.3333, 0.6667, 0.181], ["N", 0.3333, 0.1667, 0.181], ["N", 0.5, 0.5, 0.181], ["N", 0.6667, 0.8333, 0.181], ["N", 0.5, 0.0, 0.181], ["N", 0.6667, 0.3333, 0.181], ["N", 0.8333, 0.6667, 0.181], ["N", 0.8333, 0.1667, 0.181], ["Ga", 0.0, 0.5, 0.2231], ["Ga", 0.1667, 0.8333, 0.2231], ["Ga", 0.0, 0.0, 0.2231], ["Ga", 0.1667, 0.3333, 0.2231], ["Ga", 0.3333, 0.6667, 0.2231], ["Ga", 0.3333, 0.1667, 0.2231], ["Ga", 0.5, 0.5, 0.2231], ["Ga", 0.6667, 0.8333, 0.2231], ["Ga", 0.5, 0.0, 0.2231], ["Ga", 0.6667, 0.3333, 0.2231], ["Ga", 0.8333, 0.6667, 0.2231], ["Ga", 0.8333, 0.1667, 0.2231], ["N", 0.1667, 0.6667, 0.2368], ["N", 0.3333, 1.0, 0.2368], ["N", 0.1667, 0.1667, 0.2368], ["N", 0.3333, 0.5, 0.2368], ["N", 0.5, 0.8333, 0.2368], ["N", 0.5, 0.3333, 0.2368], ["N", 0.6667, 0.6667, 0.2368], ["N", 0.8333, 1.0, 0.2368], ["N", 0.6667, 0.1667, 0.2368], ["N", 0.8333, 0.5, 0.2368], ["N", 0.0, 0.8333, 0.2368], ["N", 1.0, 0.3333, 0.2368], ["H", 0.3333, 1.0, 0.2587], ["H", 0.1667, 0.1667, 0.2587], ["H", 0.3333, 0.5, 0.2587], ["H", 0.5, 0.8333, 0.2587], ["H", 0.6667, 0.6667, 0.2587], ["H", 0.6667, 0.1667, 0.2587], ["H", 0.8333, 0.5, 0.2587], ["H", 0.0, 0.8333, 0.2587], ["H", 1.0, 0.3333, 0.2587], ["N", 0.5761, 0.3847, 0.8955], ["O", 0.7525, 0.0355, 0.7274], ["Hf", 0.9675, 0.8119, 0.9351], ["Hf", 0.2766, 0.9173, 0.6911], ["O", 0.0005, 0.1088, 0.9059], ["O", 0.5683, 0.4054, 0.6756], ["O", 0.9864, 0.6045, 0.8607], ["O", 0.639, 0.8883, 0.9642], ["O", 0.497, 0.5401, 0.6392], ["Hf", 0.9262, 0.7345, 0.8705], ["O", 0.877, 0.3192, 0.854], ["O", 0.2951, 0.6291, 0.8094], ["O", 0.7605, 0.3236, 0.9075], ["O", 0.8509, 0.883, 0.7018], ["O", 0.8024, 0.0894, 0.8661], ["P", 0.1456, 0.6485, 0.9498], ["N", 0.6014, 0.1761, 0.8661], ["O", 0.5521, 0.3215, 0.7491], ["P", 0.1325, 0.019, 0.8305], ["O", 0.0439, 0.3703, 0.9001], ["P", 0.6528, 0.0255, 0.9529], ["N", 0.1215, 0.4676, 0.6855], ["P", 0.77, 0.1754, 0.7169], ["O", 0.1258, 0.6402, 0.9177], ["O", 0.7905, 0.1507, 0.9639], ["O", 0.676, 0.8005, 0.6396], ["P", 0.0775, 0.9425, 0.6567], ["O", 0.1634, 0.2976, 0.9605], ["O", 0.81, 0.6011, 0.7832], ["O", 0.3503, 0.1925, 0.6414], ["O", 0.6156, 0.2992, 0.9608], ["O", 0.2114, 0.3144, 0.7948], ["O", 0.6664, 0.0261, 0.9205], ["P", 0.7137, 0.464, 0.6631], ["O", 0.2262, 0.7256, 0.6814], ["O", 0.2788, 0.0458, 0.8382], ["O", 0.547, 0.8976, 0.6867], ["P", 0.7376, 0.1764, 0.8517], ["P", 0.4871, 0.1611, 0.95], ["O", 0.0162, 0.855, 0.8304], ["Hf", 0.1737, 0.1765, 0.9336], ["O", 0.0814, 0.095, 0.8498], ["P", 0.0823, 0.4377, 0.7199], ["O", 0.2143, 0.3468, 0.6404], ["O", 0.2778, 0.2642, 0.7013], ["O", 0.2421, 0.195, 0.7516], ["Hf", 0.6565, 0.836, 0.7106], ["N", 0.9871, 0.9944, 0.6433], ["Hf", 0.4828, 0.1234, 0.818], ["N", 0.1009, 0.9497, 0.6919], ["N", 0.3403, 0.1476, 0.9572], ["O", 0.8281, 0.6501, 0.9613], ["Hf", 0.7884, 0.9619, 0.9026], ["O", 0.5347, 0.5237, 0.9592], ["O", 0.0919, 0.7368, 0.7762], ["Hf", 0.6178, 0.4418, 0.7852], ["Hf", 0.9539, 0.4824, 0.8937], ["Hf", 0.9066, 0.3546, 0.6679], ["N", 0.7078, 0.1626, 0.6851], ["P", 0.3806, 0.7732, 0.7966], ["O", 0.5028, 0.1479, 0.9165], ["P", 0.6375, 0.6604, 0.6527], ["O", 0.3071, 0.6363, 0.6431], ["O", 0.5377, 0.8085, 0.7919], ["N", 0.5122, 0.0321, 0.9622], ["O", 0.3832, 0.2372, 0.7962], ["O", 0.3116, 0.3047, 0.9022], ["Hf", 0.6681, 0.5776, 0.9279], ["P", 0.1844, 0.2492, 0.7264], ["P", 0.1689, 0.7114, 0.7515], ["N", 0.5256, 0.5639, 0.7907], ["O", 0.036, 0.1103, 0.7206], ["P", 0.5887, 0.6835, 0.8687], ["O", 0.023, 0.5146, 0.9629], ["O", 0.4927, 0.0953, 0.7743], ["O", 0.0359, 0.9927, 0.9588], ["O", 0.4889, 0.6483, 0.844], ["O", 0.6112, 0.0142, 0.6374], ["P", 0.237, 0.1978, 0.7857], ["O", 0.5926, 0.7317, 0.7467], ["N", 0.0363, 0.5402, 0.6431], ["O", 0.4484, 0.0383, 0.668], ["O", 0.9914, 0.8853, 0.7436], ["O", 0.718, 0.36, 0.6406], ["N", 0.1212, 0.0437, 0.796], ["O", 0.6851, 0.2083, 0.7398], ["O", 0.287, 0.6729, 0.9609], ["P", 0.6068, 0.72, 0.78], ["N", 0.515, 0.5677, 0.8944], ["P", 0.6147, 0.263, 0.8947], ["O", 0.0608, 0.8755, 0.8973], ["Hf", 0.9492, 0.7997, 0.7846], ["O", 0.8629, 0.6081, 0.908], ["N", 0.0928, 0.5604, 0.7393], ["P", 0.1756, 0.5958, 0.6617], ["O", 0.8205, 0.4798, 0.6851], ["O", 0.1311, 0.7789, 0.9607], ["N", 0.7559, 0.6156, 0.646], ["O", 0.4295, 0.0875, 0.7219], ["O", 0.7282, 0.691, 0.859], ["Hf", 0.0274, 0.2473, 0.8693], ["P", 0.5275, 0.1722, 0.7455], ["O", 0.6223, 0.8273, 0.879], ["P", 0.9947, 0.9525, 0.7151], ["N", 0.1713, 0.8829, 0.6463], ["Hf", 0.3595, 0.3439, 0.6621], ["O", 0.415, 0.38, 0.8526], ["O", 0.2106, 0.8297, 0.7301], ["O", 0.3237, 0.7586, 0.7649], ["O", 0.8924, 0.223, 0.6397], ["N", 0.92, 0.3088, 0.7142], ["O", 0.6218, 0.3266, 0.8155], ["N", 0.7849, 0.7949, 0.9201], ["N", 0.1677, 0.373, 0.7354], ["O", 0.1764, 0.399, 0.8482], ["Hf", 0.337, 0.4764, 0.8234], ["O", 0.7631, 0.8119, 0.7872], ["P", 0.4454, 0.4025, 0.8846], ["P", 0.5824, 0.0313, 0.6688], ["O", 0.3886, 0.8929, 0.8131], ["O", 0.6754, 0.1147, 0.8226], ["O", 0.6057, 0.6665, 0.6845]]}, "structure_after_r2scan": {"lattice_angstrom": [[9.567, 5.524, 0.0], [-9.567, 5.524, 0.0], [0.0, 0.0, 46.572]], "sites_fractional": [["Ga", 0.0109, 0.509, 0.6033], ["Ga", 0.1707, 0.8406, 0.6053], ["Ga", 0.9993, 0.0018, 0.6034], ["Ga", 0.1685, 0.3331, 0.6027], ["Ga", 0.3312, 0.6636, 0.6028], ["Ga", 0.3356, 0.1684, 0.6022], ["Ga", 0.4999, 0.5049, 0.5979], ["Ga", 0.6711, 0.8366, 0.6005], ["Ga", 0.5128, 0.004, 0.6023], ["Ga", 0.674, 0.3376, 0.6006], ["Ga", 0.8305, 0.6629, 0.6037], ["Ga", 0.8424, 0.1752, 0.6031], ["N", 0.1739, 0.6783, 0.5889], ["N", 0.3426, 0.0034, 0.5902], ["N", 0.1675, 0.1648, 0.5883], ["N", 0.3331, 0.502, 0.5872], ["N", 0.5004, 0.8311, 0.5893], ["N", 0.5054, 0.3379, 0.5887], ["N", 0.6708, 0.6691, 0.5871], ["N", 0.8351, 0.0046, 0.5888], ["N", 0.6734, 0.1721, 0.5881], ["N", 0.8406, 0.505, 0.5887], ["N", 0.9986, 0.8311, 0.5901], ["N", 0.0087, 0.3421, 0.5879], ["Ga", 0.1674, 0.6686, 0.5473], ["Ga", 0.3341, 0.9997, 0.5476], ["Ga", 0.1662, 0.1665, 0.5469], ["Ga", 0.3317, 0.5, 0.546], ["Ga", 0.4991, 0.8323, 0.547], ["Ga", 0.5005, 0.3332, 0.5464], ["Ga", 0.6684, 0.6674, 0.5458], ["Ga", 0.8344, 0.0015, 0.5469], ["Ga", 0.668, 0.1673, 0.5465], ["Ga", 0.8354, 0.5017, 0.5469], ["Ga", 0.9997, 0.8327, 0.5478], ["Ga", 0.0015, 0.3349, 0.5469], ["N", 0.0, 0.5, 0.5329], ["N", 0.1667, 0.8333, 0.5329], ["N", 0.0, 0.0, 0.5329], ["N", 0.1667, 0.3333, 0.5329], ["N", 0.3333, 0.6667, 0.5329], ["N", 0.3333, 0.1667, 0.5329], ["N", 0.5, 0.5, 0.5329], ["N", 0.6667, 0.8333, 0.5329], ["N", 0.5, 0.0, 0.5329], ["N", 0.6667, 0.3333, 0.5329], ["N", 0.8333, 0.6667, 0.5329], ["N", 0.8333, 0.1667, 0.5329], ["Ga", 0.0, 0.5, 0.4909], ["Ga", 0.1667, 0.8333, 0.4909], ["Ga", 0.0, 0.0, 0.4909], ["Ga", 0.1667, 0.3333, 0.4909], ["Ga", 0.3333, 0.6667, 0.4909], ["Ga", 0.3333, 0.1667, 0.4909], ["Ga", 0.5, 0.5, 0.4909], ["Ga", 0.6667, 0.8333, 0.4909], ["Ga", 0.5, 0.0, 0.4909], ["Ga", 0.6667, 0.3333, 0.4909], ["Ga", 0.8333, 0.6667, 0.4909], ["Ga", 0.8333, 0.1667, 0.4909], ["N", 0.1667, 0.6667, 0.4772], ["N", 0.3333, 1.0, 0.4772], ["N", 0.1667, 0.1667, 0.4772], ["N", 0.3333, 0.5, 0.4772], ["N", 0.5, 0.8333, 0.4772], ["N", 0.5, 0.3333, 0.4772], ["N", 0.6667, 0.6667, 0.4772], ["N", 0.8333, 1.0, 0.4772], ["N", 0.6667, 0.1667, 0.4772], ["N", 0.8333, 0.5, 0.4772], ["N", 0.0, 0.8333, 0.4772], ["N", 1.0, 0.3333, 0.4772], ["Ga", 0.1667, 0.6667, 0.4352], ["Ga", 0.3333, 1.0, 0.4352], ["Ga", 0.1667, 0.1667, 0.4352], ["Ga", 0.3333, 0.5, 0.4352], ["Ga", 0.5, 0.8333, 0.4352], ["Ga", 0.5, 0.3333, 0.4352], ["Ga", 0.6667, 0.6667, 0.4352], ["Ga", 0.8333, 1.0, 0.4352], ["Ga", 0.6667, 0.1667, 0.4352], ["Ga", 0.8333, 0.5, 0.4352], ["Ga", 0.0, 0.8333, 0.4352], ["Ga", 1.0, 0.3333, 0.4352], ["N", 0.0, 0.5, 0.4214], ["N", 0.1667, 0.8333, 0.4214], ["N", 0.0, 0.0, 0.4214], ["N", 0.1667, 0.3333, 0.4214], ["N", 0.3333, 0.6667, 0.4214], ["N", 0.3333, 0.1667, 0.4214], ["N", 0.5, 0.5, 0.4214], ["N", 0.6667, 0.8333, 0.4214], ["N", 0.5, 0.0, 0.4214], ["N", 0.6667, 0.3333, 0.4214], ["N", 0.8333, 0.6667, 0.4214], ["N", 0.8333, 0.1667, 0.4214], ["Ga", 0.0, 0.5, 0.3794], ["Ga", 0.1667, 0.8333, 0.3794], ["Ga", 0.0, 0.0, 0.3794], ["Ga", 0.1667, 0.3333, 0.3794], ["Ga", 0.3333, 0.6667, 0.3794], ["Ga", 0.3333, 0.1667, 0.3794], ["Ga", 0.5, 0.5, 0.3794], ["Ga", 0.6667, 0.8333, 0.3794], ["Ga", 0.5, 0.0, 0.3794], ["Ga", 0.6667, 0.3333, 0.3794], ["Ga", 0.8333, 0.6667, 0.3794], ["Ga", 0.8333, 0.1667, 0.3794], ["N", 0.1667, 0.6667, 0.3656], ["N", 0.3333, 1.0, 0.3656], ["N", 0.1667, 0.1667, 0.3656], ["N", 0.3333, 0.5, 0.3656], ["N", 0.5, 0.8333, 0.3656], ["N", 0.5, 0.3333, 0.3656], ["N", 0.6667, 0.6667, 0.3656], ["N", 0.8333, 1.0, 0.3656], ["N", 0.6667, 0.1667, 0.3656], ["N", 0.8333, 0.5, 0.3656], ["N", 0.0, 0.8333, 0.3656], ["N", 1.0, 0.3333, 0.3656], ["H", 0.3333, 1.0, 0.3437], ["H", 0.1667, 0.1667, 0.3437], ["H", 0.3333, 0.5, 0.3437], ["H", 0.5, 0.8333, 0.3437], ["H", 0.6667, 0.6667, 0.3437], ["H", 0.6667, 0.1667, 0.3437], ["H", 0.8333, 0.5, 0.3437], ["H", 0.0, 0.8333, 0.3437], ["H", 1.0, 0.3333, 0.3437], ["Ga", 0.9967, 0.4958, 0.0019], ["Ga", 0.1619, 0.8261, 0.0013], ["Ga", 0.0034, 0.9974, 0.9987], ["Ga", 0.1657, 0.3288, 0.9986], ["Ga", 0.328, 0.6638, 0.0005], ["Ga", 0.3303, 0.1632, 0.9982], ["Ga", 0.501, 0.4993, 0.997], ["Ga", 0.6625, 0.8339, 0.0017], ["Ga", 0.4934, 0.9961, 0.0029], ["Ga", 0.6591, 0.3267, 0.0006], ["Ga", 0.8276, 0.6606, 0.0001], ["Ga", 0.8296, 0.1637, 0.0021], ["N", 0.1627, 0.6624, 0.0155], ["N", 0.326, 0.995, 0.0141], ["N", 0.1662, 0.1631, 0.0135], ["N", 0.3325, 0.498, 0.012], ["N", 0.4929, 0.8288, 0.015], ["N", 0.4951, 0.3315, 0.0135], ["N", 0.6643, 0.6675, 0.0134], ["N", 0.8364, 0.9979, 0.0134], ["N", 0.6633, 0.1643, 0.0156], ["N", 0.8274, 0.4928, 0.0135], ["N", 0.9964, 0.8286, 0.0134], ["N", 0.9992, 0.3293, 0.0133], ["Ga", 0.1668, 0.6667, 0.0566], ["Ga", 0.332, 1.0, 0.0559], ["Ga", 0.167, 0.1661, 0.0552], ["Ga", 0.3338, 0.4995, 0.0547], ["Ga", 0.4986, 0.8324, 0.0565], ["Ga", 0.4988, 0.3333, 0.0552], ["Ga", 0.6659, 0.6662, 0.0554], ["Ga", 0.8346, 0.9996, 0.0556], ["Ga", 0.6665, 0.1672, 0.0567], ["Ga", 0.8321, 0.4988, 0.0557], ["Ga", 0.9994, 0.8331, 0.0555], ["Ga", 0.0007, 0.3329, 0.0557], ["N", 0.0, 0.5, 0.0695], ["N", 0.1667, 0.8333, 0.0695], ["N", 0.0, 0.0, 0.0695], ["N", 0.1667, 0.3333, 0.0695], ["N", 0.3333, 0.6667, 0.0695], ["N", 0.3333, 0.1667, 0.0695], ["N", 0.5, 0.5, 0.0695], ["N", 0.6667, 0.8333, 0.0695], ["N", 0.5, 0.0, 0.0695], ["N", 0.6667, 0.3333, 0.0695], ["N", 0.8333, 0.6667, 0.0695], ["N", 0.8333, 0.1667, 0.0695], ["Ga", 0.0, 0.5, 0.1115], ["Ga", 0.1667, 0.8333, 0.1115], ["Ga", 0.0, 0.0, 0.1115], ["Ga", 0.1667, 0.3333, 0.1115], ["Ga", 0.3333, 0.6667, 0.1115], ["Ga", 0.3333, 0.1667, 0.1115], ["Ga", 0.5, 0.5, 0.1115], ["Ga", 0.6667, 0.8333, 0.1115], ["Ga", 0.5, 0.0, 0.1115], ["Ga", 0.6667, 0.3333, 0.1115], ["Ga", 0.8333, 0.6667, 0.1115], ["Ga", 0.8333, 0.1667, 0.1115], ["N", 0.1667, 0.6667, 0.1253], ["N", 0.3333, 1.0, 0.1253], ["N", 0.1667, 0.1667, 0.1253], ["N", 0.3333, 0.5, 0.1253], ["N", 0.5, 0.8333, 0.1253], ["N", 0.5, 0.3333, 0.1253], ["N", 0.6667, 0.6667, 0.1253], ["N", 0.8333, 1.0, 0.1253], ["N", 0.6667, 0.1667, 0.1253], ["N", 0.8333, 0.5, 0.1253], ["N", 0.0, 0.8333, 0.1253], ["N", 1.0, 0.3333, 0.1253], ["Ga", 0.1667, 0.6667, 0.1673], ["Ga", 0.3333, 1.0, 0.1673], ["Ga", 0.1667, 0.1667, 0.1673], ["Ga", 0.3333, 0.5, 0.1673], ["Ga", 0.5, 0.8333, 0.1673], ["Ga", 0.5, 0.3333, 0.1673], ["Ga", 0.6667, 0.6667, 0.1673], ["Ga", 0.8333, 1.0, 0.1673], ["Ga", 0.6667, 0.1667, 0.1673], ["Ga", 0.8333, 0.5, 0.1673], ["Ga", 0.0, 0.8333, 0.1673], ["Ga", 1.0, 0.3333, 0.1673], ["N", 0.0, 0.5, 0.181], ["N", 0.1667, 0.8333, 0.181], ["N", 0.0, 0.0, 0.181], ["N", 0.1667, 0.3333, 0.181], ["N", 0.3333, 0.6667, 0.181], ["N", 0.3333, 0.1667, 0.181], ["N", 0.5, 0.5, 0.181], ["N", 0.6667, 0.8333, 0.181], ["N", 0.5, 0.0, 0.181], ["N", 0.6667, 0.3333, 0.181], ["N", 0.8333, 0.6667, 0.181], ["N", 0.8333, 0.1667, 0.181], ["Ga", 0.0, 0.5, 0.2231], ["Ga", 0.1667, 0.8333, 0.2231], ["Ga", 0.0, 0.0, 0.2231], ["Ga", 0.1667, 0.3333, 0.2231], ["Ga", 0.3333, 0.6667, 0.2231], ["Ga", 0.3333, 0.1667, 0.2231], ["Ga", 0.5, 0.5, 0.2231], ["Ga", 0.6667, 0.8333, 0.2231], ["Ga", 0.5, 0.0, 0.2231], ["Ga", 0.6667, 0.3333, 0.2231], ["Ga", 0.8333, 0.6667, 0.2231], ["Ga", 0.8333, 0.1667, 0.2231], ["N", 0.1667, 0.6667, 0.2368], ["N", 0.3333, 1.0, 0.2368], ["N", 0.1667, 0.1667, 0.2368], ["N", 0.3333, 0.5, 0.2368], ["N", 0.5, 0.8333, 0.2368], ["N", 0.5, 0.3333, 0.2368], ["N", 0.6667, 0.6667, 0.2368], ["N", 0.8333, 1.0, 0.2368], ["N", 0.6667, 0.1667, 0.2368], ["N", 0.8333, 0.5, 0.2368], ["N", 0.0, 0.8333, 0.2368], ["N", 1.0, 0.3333, 0.2368], ["H", 0.3333, 1.0, 0.2587], ["H", 0.1667, 0.1667, 0.2587], ["H", 0.3333, 0.5, 0.2587], ["H", 0.5, 0.8333, 0.2587], ["H", 0.6667, 0.6667, 0.2587], ["H", 0.6667, 0.1667, 0.2587], ["H", 0.8333, 0.5, 0.2587], ["H", 0.0, 0.8333, 0.2587], ["H", 1.0, 0.3333, 0.2587], ["N", 0.5816, 0.3796, 0.8957], ["O", 0.759, 0.0308, 0.7259], ["Hf", 0.9725, 0.8089, 0.9348], ["Hf", 0.2786, 0.9124, 0.6923], ["O", 0.0051, 0.1053, 0.9058], ["O", 0.5679, 0.4024, 0.6753], ["O", 0.9979, 0.5992, 0.8614], ["O", 0.6354, 0.8786, 0.9644], ["O", 0.4947, 0.5362, 0.639], ["Hf", 0.9367, 0.7291, 0.8698], ["O", 0.8814, 0.3157, 0.8539], ["O", 0.301, 0.6235, 0.8102], ["O", 0.7656, 0.3182, 0.908], ["O", 0.8505, 0.871, 0.7021], ["O", 0.8058, 0.086, 0.8662], ["P", 0.1516, 0.6482, 0.9499], ["N", 0.6066, 0.1721, 0.8664], ["O", 0.557, 0.3153, 0.7486], ["P", 0.136, 0.0148, 0.8303], ["O", 0.0531, 0.3686, 0.8998], ["P", 0.6509, 0.0152, 0.9525], ["N", 0.1229, 0.4643, 0.6853], ["P", 0.7726, 0.1708, 0.7166], ["O", 0.1343, 0.6403, 0.9178], ["O", 0.7897, 0.1404, 0.9631], ["O", 0.6748, 0.7963, 0.6395], ["P", 0.0786, 0.9378, 0.6569], ["O", 0.1667, 0.2963, 0.9602], ["O", 0.813, 0.5949, 0.7828], ["O", 0.3544, 0.1924, 0.6409], ["O", 0.6181, 0.2939, 0.9607], ["O", 0.2153, 0.3114, 0.7938], ["O", 0.6626, 0.012, 0.9201], ["P", 0.7133, 0.4613, 0.663], ["O", 0.2287, 0.7229, 0.6813], ["O", 0.2817, 0.0411, 0.8382], ["O", 0.548, 0.8931, 0.6866], ["P", 0.7421, 0.1729, 0.8517], ["P", 0.4892, 0.156, 0.9499], ["O", 0.0205, 0.8502, 0.8304], ["Hf", 0.1764, 0.1751, 0.9334], ["O", 0.083, 0.0897, 0.8494], ["P", 0.0853, 0.4318, 0.7199], ["O", 0.2145, 0.3417, 0.6401], ["O", 0.2742, 0.2506, 0.7006], ["O", 0.2456, 0.1883, 0.7512], ["Hf", 0.6578, 0.8309, 0.7106], ["N", 0.9893, 0.9924, 0.6438], ["Hf", 0.4862, 0.1187, 0.8182], ["N", 0.1016, 0.9423, 0.692], ["N", 0.3432, 0.1444, 0.9571], ["O", 0.8328, 0.6471, 0.9613], ["Hf", 0.7935, 0.9571, 0.9026], ["O", 0.5388, 0.5189, 0.9591], ["O", 0.0952, 0.7303, 0.7767], ["Hf", 0.6225, 0.4352, 0.7849], ["Hf", 0.9606, 0.4783, 0.8947], ["Hf", 0.9063, 0.3531, 0.668], ["N", 0.7076, 0.1593, 0.6851], ["P", 0.3862, 0.7676, 0.7974], ["O", 0.5062, 0.1425, 0.9166], ["P", 0.635, 0.6559, 0.6526], ["O", 0.306, 0.6333, 0.6427], ["O", 0.5424, 0.8027, 0.7922], ["N", 0.5124, 0.0258, 0.9619], ["O", 0.3873, 0.2348, 0.7961], ["O", 0.3179, 0.302, 0.9027], ["Hf", 0.6733, 0.5737, 0.9279], ["P", 0.1844, 0.2389, 0.7261], ["P", 0.1737, 0.7055, 0.7523], ["N", 0.5281, 0.5559, 0.7897], ["O", 0.0352, 0.1, 0.7212], ["P", 0.6004, 0.6746, 0.8676], ["O", 0.0271, 0.514, 0.9626], ["O", 0.493, 0.0886, 0.7745], ["O", 0.0404, 0.9908, 0.9588], ["O", 0.5001, 0.6406, 0.843], ["O", 0.6111, 0.0135, 0.6373], ["P", 0.2408, 0.194, 0.7854], ["O", 0.5941, 0.7271, 0.7465], ["N", 0.0367, 0.5374, 0.6431], ["O", 0.4466, 0.0322, 0.668], ["O", 0.9927, 0.8752, 0.7438], ["O", 0.7187, 0.3579, 0.6405], ["N", 0.1256, 0.0397, 0.7958], ["O", 0.6861, 0.1961, 0.7403], ["O", 0.292, 0.6711, 0.9611], ["P", 0.6101, 0.7138, 0.7797], ["N", 0.5223, 0.5643, 0.8939], ["P", 0.6201, 0.2579, 0.8951], ["O", 0.0639, 0.873, 0.897], ["Hf", 0.9519, 0.7925, 0.7848], ["O", 0.8699, 0.6064, 0.9084], ["N", 0.1009, 0.5561, 0.7394], ["P", 0.176, 0.5924, 0.6619], ["O", 0.8206, 0.4778, 0.685], ["O", 0.1365, 0.7781, 0.9607], ["N", 0.753, 0.6107, 0.6455], ["O", 0.4321, 0.0812, 0.722], ["O", 0.7357, 0.6724, 0.8584], ["Hf", 0.0316, 0.2441, 0.8688], ["P", 0.5299, 0.1651, 0.7458], ["O", 0.6447, 0.8237, 0.8763], ["P", 0.9947, 0.9426, 0.7155], ["N", 0.172, 0.8792, 0.6459], ["Hf", 0.3587, 0.3393, 0.6621], ["O", 0.4184, 0.3729, 0.853], ["O", 0.2147, 0.824, 0.7309], ["O", 0.3281, 0.7526, 0.7657], ["O", 0.8936, 0.2224, 0.6398], ["N", 0.922, 0.3052, 0.714], ["O", 0.6246, 0.3206, 0.8154], ["N", 0.7886, 0.7919, 0.921], ["N", 0.1697, 0.3647, 0.7345], ["O", 0.1797, 0.3914, 0.8473], ["Hf", 0.3426, 0.4697, 0.8231], ["O", 0.7667, 0.8062, 0.7866], ["P", 0.4516, 0.3983, 0.8849], ["P", 0.5819, 0.0274, 0.6689], ["O", 0.3939, 0.8876, 0.8136], ["O", 0.681, 0.1122, 0.8225], ["O", 0.6022, 0.6612, 0.6844]]}, "definitions": "The barrier for holes is the channel's valence edge less the insulator's, and that for electrons is the insulator's conduction edge less the channel's. By our own rule, the glass's valence edge passes over one filled level for every 20 anions, which in oxides usually puts it 0.2 to 0.7 eV under the highest, and with nitrogen can put it further. Its conduction edge passes over up to as many empty levels that are spread over fewer than ten atoms.", "run_times": ["r²SCAN and HSE06 on the channel's crystal (4 atoms): 11 s on 16 vCPUs (Intel Xeon).", "melt, quench and vibrations of the glass with PET-MAD, 6 runs (108 atoms): 2,049 to 2,199 s each on 4 vCPUs (AMD EPYC).", "r²SCAN relaxation of the glass in the DFT code, 5 runs (108 atoms): 284 to 940 s each on 16 vCPUs (Intel Xeon).", "levels of the glass in the DFT code, once with HSE06 and twice with dielectric-dependent PBE0, 5 runs (108 atoms): 391 to 708 s each on 16 vCPUs (AMD EPYC, Intel Xeon).", "r²SCAN relaxation of the glass in the DFT code, with no result: 1,705 s on 16 vCPUs (Intel Xeon).", "melt and quench of the insulator on the channel with PET-MAD, 10 runs (290 atoms): 586 to 1,503 s each on 16 vCPUs (AMD EPYC, Intel Xeon).", "r²SCAN relaxation of the stack in the DFT code, 10 runs (380 atoms): 399 to 1,346 s each on 16 vCPUs (AMD EPYC, Intel Xeon)."]}